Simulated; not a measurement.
{"material": "amorphous Sc₀.₇Be₀.₃O₀.₈₂N₀.₃₅ on GaN", "family": "amorphous insulators on GaN and silicon carbide", "design": {"channel": "GaN", "host": "Sc", "guest": "Be", "share": 0.3, "nitrogen": 0.3}, "what": "one periodic stack of amorphous Sc₀.₇Be₀.₃O₀.₈₂N₀.₃₅ and GaN(0001), with two interfaces", "formula": "Be18Ga120Sc41H18N143O54", "method": "Quenched from the melt with the learned potential PET-MAD, and partly relaxed in r²SCAN with the channel's inner planes held. The barriers use this stack's line-up, HSE06 edges for the channel, and dielectric-dependent PBE0 edges for the vibrating glass. The channel is two mirrored halves, whose backs are capped with hydrogen and face each other across a gap.", "check_against_measurements": {"summary": "Barriers for holes were compared with 18 photoemission values from three groups, mostly of simple oxides on GaN. A change of insulator within one group's values was 0.63 eV off, against 1.03 eV for predicting no change, but among the metal oxides alone it was hardly better than predicting no change. Barriers for electrons failed the same check (1.6 eV off, no better than no change), and oxynitrides, the interface's own dipole and the other properties are unchecked.", "properties": {"barrier for holes": {"bar": "missed, with an error in a change of 0.63 eV, where 0.5 was allowed and predicting no change gives 1.03", "least_change_taken_as_resolved": "0.65 eV"}}, "failed": {"barrier for electrons": "an error in a change of 1.63 eV, against a bar of 0.50 and 1.60 for predicting no change"}}, "known_limit": "Against 12 measured cases on GaN and SiC, ten of this method's conduction edges were within about 0.8 eV, as often high as low. MgO's was about 3 eV too low, and that of an oxide of Al and Ti 1.5 eV too high. So a change in the barrier for electrons between insulators was no better than predicting none.", "caveats": ["By our own rule, a cell is partly crystallised if its cations' strongest Bragg peak is over half a perfect crystal's. Glassy ones have 0.15 to 0.4 of it, and some lie between.", "The hybrid's gaps of these glasses can miss those of real films by about 2 eV either way. Silica's is 9.9 eV against a measured 8.9 (Afanas'ev and Stesmans, 2000), and MgO's barriers on GaN are 2.3 eV for holes and 0.1 for electrons, against a measured 1.2 and 2.8 (Supardan and colleagues, 2019)."], "quench_ps": 13.8, "partly_crystallised": false, "strongest_bragg_peak_of_the_cations": 0.286, "barriers_ev": {"electrons": 1.439, "holes": -0.226}, "r2scan_gap_at_one_k_point_ev": 1.894, "largest_force_left_ev_angstrom": 0.106, "structure_from_learned_potential": {"lattice_angstrom": [[9.567, 5.524, 0.0], [-9.567, 5.524, 0.0], [0.0, 0.0, 45.753]], "sites_fractional": [["Ga", 0.002, 0.4999, 0.6134], ["Ga", 0.1702, 0.8326, 0.6104], ["Ga", 0.0045, 0.0009, 0.6117], ["Ga", 0.1649, 0.3306, 0.614], ["Ga", 0.3381, 0.6696, 0.6142], ["Ga", 0.3343, 0.1678, 0.6116], ["Ga", 0.5023, 0.5012, 0.6124], ["Ga", 0.6709, 0.8377, 0.617], ["Ga", 0.498, 0.9979, 0.6107], ["Ga", 0.67, 0.342, 0.6126], ["Ga", 0.8377, 0.6714, 0.6125], ["Ga", 0.8405, 0.1677, 0.6139], ["N", 0.1704, 0.6656, 0.5997], ["N", 0.3341, 0.0012, 0.5975], ["N", 0.1689, 0.1693, 0.5989], ["N", 0.3323, 0.4995, 0.6002], ["N", 0.505, 0.8341, 0.5998], ["N", 0.5003, 0.3344, 0.5982], ["N", 0.6694, 0.6712, 0.6008], ["N", 0.8356, 0.9984, 0.5997], ["N", 0.6684, 0.1686, 0.6004], ["N", 0.8386, 0.5054, 0.5987], ["N", 0.0035, 0.8339, 0.5978], ["N", 0.003, 0.335, 0.599], ["Ga", 0.1672, 0.6658, 0.5564], ["Ga", 0.3334, 0.0004, 0.5553], ["Ga", 0.1669, 0.1674, 0.5561], ["Ga", 0.3326, 0.4996, 0.5569], ["Ga", 0.5011, 0.8328, 0.5567], ["Ga", 0.5002, 0.3335, 0.5559], ["Ga", 0.6672, 0.6681, 0.557], ["Ga", 0.8328, 0.9993, 0.5568], ["Ga", 0.6675, 0.1674, 0.5568], ["Ga", 0.8344, 0.5009, 0.5562], ["Ga", 0.0001, 0.8333, 0.5556], ["Ga", 0.0005, 0.3335, 0.5564], ["N", 0.0, 0.5, 0.5425], ["N", 0.1667, 0.8333, 0.5425], ["N", 0.0, 0.0, 0.5425], ["N", 0.1667, 0.3333, 0.5425], ["N", 0.3333, 0.6667, 0.5425], ["N", 0.3333, 0.1667, 0.5425], ["N", 0.5, 0.5, 0.5425], ["N", 0.6667, 0.8333, 0.5425], ["N", 0.5, 0.0, 0.5425], ["N", 0.6667, 0.3333, 0.5425], ["N", 0.8333, 0.6667, 0.5425], ["N", 0.8333, 0.1667, 0.5425], ["Ga", 0.0, 0.5, 0.4997], ["Ga", 0.1667, 0.8333, 0.4997], ["Ga", 0.0, 0.0, 0.4997], ["Ga", 0.1667, 0.3333, 0.4997], ["Ga", 0.3333, 0.6667, 0.4997], ["Ga", 0.3333, 0.1667, 0.4997], ["Ga", 0.5, 0.5, 0.4997], ["Ga", 0.6667, 0.8333, 0.4997], ["Ga", 0.5, 0.0, 0.4997], ["Ga", 0.6667, 0.3333, 0.4997], ["Ga", 0.8333, 0.6667, 0.4997], ["Ga", 0.8333, 0.1667, 0.4997], ["N", 0.1667, 0.6667, 0.4857], ["N", 0.3333, 1.0, 0.4857], ["N", 0.1667, 0.1667, 0.4857], ["N", 0.3333, 0.5, 0.4857], ["N", 0.5, 0.8333, 0.4857], ["N", 0.5, 0.3333, 0.4857], ["N", 0.6667, 0.6667, 0.4857], ["N", 0.8333, 1.0, 0.4857], ["N", 0.6667, 0.1667, 0.4857], ["N", 0.8333, 0.5, 0.4857], ["N", 0.0, 0.8333, 0.4857], ["N", 1.0, 0.3333, 0.4857], ["Ga", 0.1667, 0.6667, 0.4429], ["Ga", 0.3333, 1.0, 0.4429], ["Ga", 0.1667, 0.1667, 0.4429], ["Ga", 0.3333, 0.5, 0.4429], ["Ga", 0.5, 0.8333, 0.4429], ["Ga", 0.5, 0.3333, 0.4429], ["Ga", 0.6667, 0.6667, 0.4429], ["Ga", 0.8333, 1.0, 0.4429], ["Ga", 0.6667, 0.1667, 0.4429], ["Ga", 0.8333, 0.5, 0.4429], ["Ga", 0.0, 0.8333, 0.4429], ["Ga", 1.0, 0.3333, 0.4429], ["N", 0.0, 0.5, 0.429], ["N", 0.1667, 0.8333, 0.429], ["N", 0.0, 0.0, 0.429], ["N", 0.1667, 0.3333, 0.429], ["N", 0.3333, 0.6667, 0.429], ["N", 0.3333, 0.1667, 0.429], ["N", 0.5, 0.5, 0.429], ["N", 0.6667, 0.8333, 0.429], ["N", 0.5, 0.0, 0.429], ["N", 0.6667, 0.3333, 0.429], ["N", 0.8333, 0.6667, 0.429], ["N", 0.8333, 0.1667, 0.429], ["Ga", 0.0, 0.5, 0.3862], ["Ga", 0.1667, 0.8333, 0.3862], ["Ga", 0.0, 0.0, 0.3862], ["Ga", 0.1667, 0.3333, 0.3862], ["Ga", 0.3333, 0.6667, 0.3862], ["Ga", 0.3333, 0.1667, 0.3862], ["Ga", 0.5, 0.5, 0.3862], ["Ga", 0.6667, 0.8333, 0.3862], ["Ga", 0.5, 0.0, 0.3862], ["Ga", 0.6667, 0.3333, 0.3862], ["Ga", 0.8333, 0.6667, 0.3862], ["Ga", 0.8333, 0.1667, 0.3862], ["N", 0.1667, 0.6667, 0.3722], ["N", 0.3333, 1.0, 0.3722], ["N", 0.1667, 0.1667, 0.3722], ["N", 0.3333, 0.5, 0.3722], ["N", 0.5, 0.8333, 0.3722], ["N", 0.5, 0.3333, 0.3722], ["N", 0.6667, 0.6667, 0.3722], ["N", 0.8333, 1.0, 0.3722], ["N", 0.6667, 0.1667, 0.3722], ["N", 0.8333, 0.5, 0.3722], ["N", 0.0, 0.8333, 0.3722], ["N", 1.0, 0.3333, 0.3722], ["H", 0.3333, 1.0, 0.3499], ["H", 0.1667, 0.1667, 0.3499], ["H", 0.3333, 0.5, 0.3499], ["H", 0.5, 0.8333, 0.3499], ["H", 0.6667, 0.6667, 0.3499], ["H", 0.6667, 0.1667, 0.3499], ["H", 0.8333, 0.5, 0.3499], ["H", 0.0, 0.8333, 0.3499], ["H", 1.0, 0.3333, 0.3499], ["Ga", 0.9976, 0.5033, 0.0017], ["Ga", 0.1633, 0.8341, 0.9988], ["Ga", 0.9952, 0.0018, 0.0013], ["Ga", 0.1646, 0.3354, 0.0018], ["Ga", 0.331, 0.6682, 0.9979], ["Ga", 0.3277, 0.1659, 0.9984], ["Ga", 0.4947, 0.5002, 0.0003], ["Ga", 0.6615, 0.8329, 0.9985], ["Ga", 0.4933, 0.9975, 0.9998], ["Ga", 0.6577, 0.3324, 0.0021], ["Ga", 0.8273, 0.6689, 0.0013], ["Ga", 0.8272, 0.1659, 0.001], ["N", 0.1652, 0.6702, 0.0136], ["N", 0.3277, 0.9997, 0.0133], ["N", 0.1629, 0.1672, 0.0141], ["N", 0.3296, 0.5025, 0.0147], ["N", 0.4956, 0.8335, 0.0137], ["N", 0.4922, 0.3321, 0.015], ["N", 0.6615, 0.6667, 0.0145], ["N", 0.8287, 0.9991, 0.0146], ["N", 0.6588, 0.1655, 0.0144], ["N", 0.828, 0.5005, 0.014], ["N", 0.9976, 0.8344, 0.0134], ["N", 0.9969, 0.3351, 0.0143], ["Ga", 0.1678, 0.6678, 0.0565], ["Ga", 0.3329, 0.0002, 0.0563], ["Ga", 0.167, 0.1669, 0.0569], ["Ga", 0.3335, 0.5011, 0.0569], ["Ga", 0.4995, 0.8331, 0.0563], ["Ga", 0.4985, 0.3332, 0.0571], ["Ga", 0.6656, 0.6668, 0.0569], ["Ga", 0.8323, 0.9992, 0.0569], ["Ga", 0.6653, 0.166, 0.057], ["Ga", 0.8326, 0.5, 0.0571], ["Ga", 0.0004, 0.8335, 0.0567], ["Ga", 0.9998, 0.3334, 0.0571], ["N", 0.0, 0.5, 0.0708], ["N", 0.1667, 0.8333, 0.0708], ["N", 0.0, 0.0, 0.0708], ["N", 0.1667, 0.3333, 0.0708], ["N", 0.3333, 0.6667, 0.0708], ["N", 0.3333, 0.1667, 0.0708], ["N", 0.5, 0.5, 0.0708], ["N", 0.6667, 0.8333, 0.0708], ["N", 0.5, 0.0, 0.0708], ["N", 0.6667, 0.3333, 0.0708], ["N", 0.8333, 0.6667, 0.0708], ["N", 0.8333, 0.1667, 0.0708], ["Ga", 0.0, 0.5, 0.1135], ["Ga", 0.1667, 0.8333, 0.1135], ["Ga", 0.0, 0.0, 0.1135], ["Ga", 0.1667, 0.3333, 0.1135], ["Ga", 0.3333, 0.6667, 0.1135], ["Ga", 0.3333, 0.1667, 0.1135], ["Ga", 0.5, 0.5, 0.1135], ["Ga", 0.6667, 0.8333, 0.1135], ["Ga", 0.5, 0.0, 0.1135], ["Ga", 0.6667, 0.3333, 0.1135], ["Ga", 0.8333, 0.6667, 0.1135], ["Ga", 0.8333, 0.1667, 0.1135], ["N", 0.1667, 0.6667, 0.1275], ["N", 0.3333, 1.0, 0.1275], ["N", 0.1667, 0.1667, 0.1275], ["N", 0.3333, 0.5, 0.1275], ["N", 0.5, 0.8333, 0.1275], ["N", 0.5, 0.3333, 0.1275], ["N", 0.6667, 0.6667, 0.1275], ["N", 0.8333, 1.0, 0.1275], ["N", 0.6667, 0.1667, 0.1275], ["N", 0.8333, 0.5, 0.1275], ["N", 0.0, 0.8333, 0.1275], ["N", 1.0, 0.3333, 0.1275], ["Ga", 0.1667, 0.6667, 0.1703], ["Ga", 0.3333, 1.0, 0.1703], ["Ga", 0.1667, 0.1667, 0.1703], ["Ga", 0.3333, 0.5, 0.1703], ["Ga", 0.5, 0.8333, 0.1703], ["Ga", 0.5, 0.3333, 0.1703], ["Ga", 0.6667, 0.6667, 0.1703], ["Ga", 0.8333, 1.0, 0.1703], ["Ga", 0.6667, 0.1667, 0.1703], ["Ga", 0.8333, 0.5, 0.1703], ["Ga", 0.0, 0.8333, 0.1703], ["Ga", 1.0, 0.3333, 0.1703], ["N", 0.0, 0.5, 0.1843], ["N", 0.1667, 0.8333, 0.1843], ["N", 0.0, 0.0, 0.1843], ["N", 0.1667, 0.3333, 0.1843], ["N", 0.3333, 0.6667, 0.1843], ["N", 0.3333, 0.1667, 0.1843], ["N", 0.5, 0.5, 0.1843], ["N", 0.6667, 0.8333, 0.1843], ["N", 0.5, 0.0, 0.1843], ["N", 0.6667, 0.3333, 0.1843], ["N", 0.8333, 0.6667, 0.1843], ["N", 0.8333, 0.1667, 0.1843], ["Ga", 0.0, 0.5, 0.2271], ["Ga", 0.1667, 0.8333, 0.2271], ["Ga", 0.0, 0.0, 0.2271], ["Ga", 0.1667, 0.3333, 0.2271], ["Ga", 0.3333, 0.6667, 0.2271], ["Ga", 0.3333, 0.1667, 0.2271], ["Ga", 0.5, 0.5, 0.2271], ["Ga", 0.6667, 0.8333, 0.2271], ["Ga", 0.5, 0.0, 0.2271], ["Ga", 0.6667, 0.3333, 0.2271], ["Ga", 0.8333, 0.6667, 0.2271], ["Ga", 0.8333, 0.1667, 0.2271], ["N", 0.1667, 0.6667, 0.2411], ["N", 0.3333, 1.0, 0.2411], ["N", 0.1667, 0.1667, 0.2411], ["N", 0.3333, 0.5, 0.2411], ["N", 0.5, 0.8333, 0.2411], ["N", 0.5, 0.3333, 0.2411], ["N", 0.6667, 0.6667, 0.2411], ["N", 0.8333, 1.0, 0.2411], ["N", 0.6667, 0.1667, 0.2411], ["N", 0.8333, 0.5, 0.2411], ["N", 0.0, 0.8333, 0.2411], ["N", 1.0, 0.3333, 0.2411], ["H", 0.3333, 1.0, 0.2633], ["H", 0.1667, 0.1667, 0.2633], ["H", 0.3333, 0.5, 0.2633], ["H", 0.5, 0.8333, 0.2633], ["H", 0.6667, 0.6667, 0.2633], ["H", 0.6667, 0.1667, 0.2633], ["H", 0.8333, 0.5, 0.2633], ["H", 0.0, 0.8333, 0.2633], ["H", 1.0, 0.3333, 0.2633], ["N", 0.3343, 0.1768, 0.9567], ["O", 0.6277, 0.3083, 0.8155], ["O", 0.8253, 0.6733, 0.9598], ["O", 0.482, 0.9921, 0.9579], ["Sc", 0.4566, 0.9814, 0.8698], ["Be", 0.7049, 0.7887, 0.8851], ["Be", 0.4786, 0.3317, 0.9551], ["Sc", 0.531, 0.5301, 0.731], ["O", 0.2345, 0.5454, 0.857], ["N", 0.0657, 0.6134, 0.8155], ["N", 0.8595, 0.5404, 0.7604], ["Sc", 0.6671, 0.7324, 0.8257], ["Sc", 0.4751, 0.8362, 0.6839], ["O", 0.7107, 0.5557, 0.7088], ["O", 0.0051, 0.1974, 0.9131], ["Sc", 0.6806, 0.332, 0.8825], ["Sc", 0.7674, 0.1339, 0.7888], ["Be", 0.7976, 0.3817, 0.7686], ["O", 0.8006, 0.3315, 0.9156], ["N", 0.3619, 0.8078, 0.8377], ["Sc", 0.9887, 0.3387, 0.9404], ["N", 0.8936, 0.0032, 0.6964], ["O", 0.3199, 0.4597, 0.752], ["N", 0.6524, 0.8616, 0.8586], ["O", 0.5518, 0.6989, 0.9042], ["Sc", 0.9954, 0.3431, 0.679], ["O", 0.6768, 0.8578, 0.6585], ["O", 0.0004, 0.0083, 0.9594], ["N", 0.9463, 0.262, 0.8497], ["Sc", 0.8197, 0.0037, 0.9377], ["Be", 0.4609, 0.8847, 0.8084], ["O", 0.1778, 0.0166, 0.7176], ["N", 0.5239, 0.7057, 0.7149], ["O", 0.4658, 0.5735, 0.8346], ["O", 0.4047, 0.102, 0.8457], ["O", 0.1487, 0.5702, 0.7642], ["Sc", 0.492, 0.323, 0.6736], ["O", 0.0356, 0.9831, 0.651], ["O", 0.4887, 0.4838, 0.6525], ["Sc", 0.3252, 0.0097, 0.9315], ["O", 0.8215, 0.324, 0.7008], ["Sc", 0.4196, 0.4496, 0.7905], ["Be", 0.3245, 0.9969, 0.6556], ["N", 0.2441, 0.2972, 0.8617], ["N", 0.3628, 0.3437, 0.706], ["O", 0.6539, 0.246, 0.7628], ["Sc", 0.0908, 0.3446, 0.7702], ["Sc", 0.4951, 0.8243, 0.9334], ["O", 0.7846, 0.7059, 0.8673], ["O", 0.9532, 0.0001, 0.8384], ["N", 0.4712, 0.4788, 0.9584], ["O", 0.1766, 0.3519, 0.9596], ["O", 0.4655, 0.9921, 0.652], ["Sc", 0.6731, 0.1677, 0.7253], ["O", 0.3094, 0.8066, 0.7165], ["Sc", 0.8449, 0.5216, 0.6744], ["Sc", 0.7767, 0.073, 0.8691], ["Be", 0.5663, 0.2818, 0.7846], ["O", 0.339, 0.1463, 0.6527], ["N", 0.8314, 0.4997, 0.861], ["O", 0.7429, 0.894, 0.7973], ["O", 0.1594, 0.836, 0.9566], ["O", 0.5713, 0.041, 0.8082], ["Sc", 0.757, 0.7896, 0.6954], ["O", 0.8818, 0.7045, 0.6534], ["Sc", 0.9204, 0.0431, 0.7411], ["O", 0.4319, 0.7743, 0.7813], ["Sc", 0.44, 0.7031, 0.8669], ["Be", 0.0621, 0.7637, 0.8096], ["Be", 0.0031, 0.541, 0.7789], ["O", 0.9948, 0.492, 0.6543], ["Be", 0.2393, 0.369, 0.7228], ["O", 0.3624, 0.675, 0.6546], ["N", 0.5968, 0.617, 0.7736], ["N", 0.9086, 0.351, 0.7853], ["Be", 0.8222, 0.6004, 0.8882], ["Sc", 0.9888, 0.8977, 0.8694], ["N", 0.6606, 0.8282, 0.9577], ["Sc", 0.3336, 0.4951, 0.6727], ["Sc", 0.3055, 0.64, 0.7353], ["N", 0.1595, 0.0162, 0.9046], ["N", 0.2219, 0.4083, 0.8071], ["O", 0.9783, 0.6755, 0.7091], ["Sc", 0.636, 0.6437, 0.9373], ["O", 0.7347, 0.0438, 0.7495], ["O", 0.8464, 0.873, 0.9072], ["N", 0.334, 0.8195, 0.9022], ["Sc", 0.8993, 0.409, 0.8296], ["Be", 0.8462, 0.5766, 0.7274], ["O", 0.9928, 0.5124, 0.9607], ["O", 0.6329, 0.3367, 0.9607], ["Sc", 0.1747, 0.6667, 0.9321], ["Be", 0.3292, 0.4981, 0.9553], ["Sc", 0.0818, 0.2125, 0.8274], ["O", 0.8201, 0.6829, 0.815], ["O", 0.6724, 0.0204, 0.9111], ["Be", 0.8157, 0.615, 0.8436], ["O", 0.1996, 0.4801, 0.705], ["Be", 0.0312, 0.8418, 0.6555], ["Be", 0.8957, 0.993, 0.8062], ["O", 0.44, 0.2909, 0.7708], ["O", 0.6541, 0.1559, 0.8597], ["Sc", 0.6658, 0.1746, 0.6642], ["N", 0.3277, 0.6487, 0.9563], ["Sc", 0.1571, 0.1673, 0.9362], ["N", 0.843, 0.1691, 0.6546], ["N", 0.8203, 0.1708, 0.9606], ["Sc", 0.2568, 0.622, 0.8063], ["O", 0.9633, 0.677, 0.9094], ["O", 0.1034, 0.4903, 0.9102], ["O", 0.1581, 0.3195, 0.6561], ["Sc", 0.1624, 0.7062, 0.8573], ["Sc", 0.657, 0.1632, 0.939], ["Sc", 0.1361, 0.82, 0.7319], ["O", 0.0858, 0.8301, 0.8432], ["Be", 0.2998, 0.4491, 0.8414], ["Sc", 0.8199, 0.501, 0.9395], ["O", 0.4762, 0.154, 0.9028], ["Sc", 0.8331, 0.701, 0.7729], ["Sc", 0.1013, 0.1097, 0.6856], ["O", 0.0889, 0.2353, 0.7286], ["Sc", 0.993, 0.8398, 0.9343], ["Sc", 0.3155, 0.1652, 0.8743], ["Sc", 0.1023, 0.3573, 0.8804], ["N", 0.975, 0.1324, 0.7867], ["Sc", 0.3632, 0.1882, 0.7309], ["Be", 0.7832, 0.0209, 0.674], ["O", 0.6883, 0.5062, 0.9093], ["O", 0.6427, 0.0233, 0.6942], ["O", 0.1797, 0.8588, 0.6517], ["O", 0.8119, 0.8275, 0.7411], ["O", 0.5132, 0.1901, 0.706], ["N", 0.675, 0.3606, 0.6535], ["Be", 0.5599, 0.1577, 0.8284], ["O", 0.0637, 0.8158, 0.7762], ["Sc", 0.6179, 0.8073, 0.76]]}, "structure_after_r2scan": {"lattice_angstrom": [[9.567, 5.524, 0.0], [-9.567, 5.524, 0.0], [0.0, 0.0, 45.753]], "sites_fractional": [["Ga", 0.0042, 0.4992, 0.6137], ["Ga", 0.1724, 0.8323, 0.6108], ["Ga", 0.007, 0.001, 0.6126], ["Ga", 0.1674, 0.3307, 0.6143], ["Ga", 0.3408, 0.6689, 0.6148], ["Ga", 0.3366, 0.1673, 0.6119], ["Ga", 0.5036, 0.4997, 0.6125], ["Ga", 0.6736, 0.8372, 0.6173], ["Ga", 0.5001, 0.9972, 0.6112], ["Ga", 0.6723, 0.341, 0.6128], ["Ga", 0.8401, 0.6712, 0.6129], ["Ga", 0.8421, 0.1666, 0.6143], ["N", 0.1728, 0.6654, 0.5999], ["N", 0.3363, 0.0007, 0.5976], ["N", 0.171, 0.1689, 0.5991], ["N", 0.3344, 0.4994, 0.6001], ["N", 0.5071, 0.8335, 0.6], ["N", 0.5024, 0.3337, 0.5982], ["N", 0.6713, 0.6702, 0.6009], ["N", 0.8382, 0.9978, 0.5998], ["N", 0.6702, 0.1675, 0.6002], ["N", 0.8412, 0.5056, 0.5989], ["N", 0.0057, 0.8342, 0.598], ["N", 0.0048, 0.3344, 0.5991], ["Ga", 0.1675, 0.6658, 0.5568], ["Ga", 0.3337, 0.0004, 0.5556], ["Ga", 0.167, 0.1674, 0.5565], ["Ga", 0.3327, 0.4996, 0.5571], ["Ga", 0.5014, 0.8328, 0.557], ["Ga", 0.5003, 0.3334, 0.5561], ["Ga", 0.6676, 0.6681, 0.5574], ["Ga", 0.8333, 0.9992, 0.5572], ["Ga", 0.6676, 0.1672, 0.5571], ["Ga", 0.8347, 0.5011, 0.5565], ["Ga", 0.0003, 0.8334, 0.556], ["Ga", 0.0007, 0.3334, 0.5568], ["N", 0.0, 0.5, 0.5425], ["N", 0.1667, 0.8333, 0.5425], ["N", 0.0, 0.0, 0.5425], ["N", 0.1667, 0.3333, 0.5425], ["N", 0.3333, 0.6667, 0.5425], ["N", 0.3333, 0.1667, 0.5425], ["N", 0.5, 0.5, 0.5425], ["N", 0.6667, 0.8333, 0.5425], ["N", 0.5, 0.0, 0.5425], ["N", 0.6667, 0.3333, 0.5425], ["N", 0.8333, 0.6667, 0.5425], ["N", 0.8333, 0.1667, 0.5425], ["Ga", 0.0, 0.5, 0.4997], ["Ga", 0.1667, 0.8333, 0.4997], ["Ga", 0.0, 0.0, 0.4997], ["Ga", 0.1667, 0.3333, 0.4997], ["Ga", 0.3333, 0.6667, 0.4997], ["Ga", 0.3333, 0.1667, 0.4997], ["Ga", 0.5, 0.5, 0.4997], ["Ga", 0.6667, 0.8333, 0.4997], ["Ga", 0.5, 0.0, 0.4997], ["Ga", 0.6667, 0.3333, 0.4997], ["Ga", 0.8333, 0.6667, 0.4997], ["Ga", 0.8333, 0.1667, 0.4997], ["N", 0.1667, 0.6667, 0.4857], ["N", 0.3333, 1.0, 0.4857], ["N", 0.1667, 0.1667, 0.4857], ["N", 0.3333, 0.5, 0.4857], ["N", 0.5, 0.8333, 0.4857], ["N", 0.5, 0.3333, 0.4857], ["N", 0.6667, 0.6667, 0.4857], ["N", 0.8333, 1.0, 0.4857], ["N", 0.6667, 0.1667, 0.4857], ["N", 0.8333, 0.5, 0.4857], ["N", 0.0, 0.8333, 0.4857], ["N", 1.0, 0.3333, 0.4857], ["Ga", 0.1667, 0.6667, 0.4429], ["Ga", 0.3333, 1.0, 0.4429], ["Ga", 0.1667, 0.1667, 0.4429], ["Ga", 0.3333, 0.5, 0.4429], ["Ga", 0.5, 0.8333, 0.4429], ["Ga", 0.5, 0.3333, 0.4429], ["Ga", 0.6667, 0.6667, 0.4429], ["Ga", 0.8333, 1.0, 0.4429], ["Ga", 0.6667, 0.1667, 0.4429], ["Ga", 0.8333, 0.5, 0.4429], ["Ga", 0.0, 0.8333, 0.4429], ["Ga", 1.0, 0.3333, 0.4429], ["N", 0.0, 0.5, 0.429], ["N", 0.1667, 0.8333, 0.429], ["N", 0.0, 0.0, 0.429], ["N", 0.1667, 0.3333, 0.429], ["N", 0.3333, 0.6667, 0.429], ["N", 0.3333, 0.1667, 0.429], ["N", 0.5, 0.5, 0.429], ["N", 0.6667, 0.8333, 0.429], ["N", 0.5, 0.0, 0.429], ["N", 0.6667, 0.3333, 0.429], ["N", 0.8333, 0.6667, 0.429], ["N", 0.8333, 0.1667, 0.429], ["Ga", 0.0, 0.5, 0.3862], ["Ga", 0.1667, 0.8333, 0.3862], ["Ga", 0.0, 0.0, 0.3862], ["Ga", 0.1667, 0.3333, 0.3862], ["Ga", 0.3333, 0.6667, 0.3862], ["Ga", 0.3333, 0.1667, 0.3862], ["Ga", 0.5, 0.5, 0.3862], ["Ga", 0.6667, 0.8333, 0.3862], ["Ga", 0.5, 0.0, 0.3862], ["Ga", 0.6667, 0.3333, 0.3862], ["Ga", 0.8333, 0.6667, 0.3862], ["Ga", 0.8333, 0.1667, 0.3862], ["N", 0.1667, 0.6667, 0.3722], ["N", 0.3333, 1.0, 0.3722], ["N", 0.1667, 0.1667, 0.3722], ["N", 0.3333, 0.5, 0.3722], ["N", 0.5, 0.8333, 0.3722], ["N", 0.5, 0.3333, 0.3722], ["N", 0.6667, 0.6667, 0.3722], ["N", 0.8333, 1.0, 0.3722], ["N", 0.6667, 0.1667, 0.3722], ["N", 0.8333, 0.5, 0.3722], ["N", 0.0, 0.8333, 0.3722], ["N", 1.0, 0.3333, 0.3722], ["H", 0.3333, 1.0, 0.3499], ["H", 0.1667, 0.1667, 0.3499], ["H", 0.3333, 0.5, 0.3499], ["H", 0.5, 0.8333, 0.3499], ["H", 0.6667, 0.6667, 0.3499], ["H", 0.6667, 0.1667, 0.3499], ["H", 0.8333, 0.5, 0.3499], ["H", 0.0, 0.8333, 0.3499], ["H", 1.0, 0.3333, 0.3499], ["Ga", 0.998, 0.5021, 0.0013], ["Ga", 0.1635, 0.8328, 0.9986], ["Ga", 0.9952, 0.0007, 0.001], ["Ga", 0.1642, 0.334, 0.0012], ["Ga", 0.3312, 0.6669, 0.9975], ["Ga", 0.3275, 0.1643, 0.9979], ["Ga", 0.4943, 0.4981, 0.9999], ["Ga", 0.6615, 0.8312, 0.9983], ["Ga", 0.4935, 0.9962, 0.9996], ["Ga", 0.6578, 0.3311, 0.0018], ["Ga", 0.8272, 0.6674, 0.0011], ["Ga", 0.8274, 0.165, 0.0006], ["N", 0.1653, 0.669, 0.0134], ["N", 0.3279, 0.9984, 0.0132], ["N", 0.1629, 0.1662, 0.0138], ["N", 0.3293, 0.5009, 0.0145], ["N", 0.4957, 0.8324, 0.0136], ["N", 0.4923, 0.3307, 0.0148], ["N", 0.6613, 0.6649, 0.0144], ["N", 0.8289, 0.9981, 0.0144], ["N", 0.6589, 0.1645, 0.0142], ["N", 0.8285, 0.4993, 0.0138], ["N", 0.9977, 0.8335, 0.0133], ["N", 0.9972, 0.3342, 0.0142], ["Ga", 0.1678, 0.6677, 0.0563], ["Ga", 0.3329, 0.0001, 0.0561], ["Ga", 0.1669, 0.1669, 0.0566], ["Ga", 0.3333, 0.5009, 0.0567], ["Ga", 0.4995, 0.833, 0.0561], ["Ga", 0.4984, 0.333, 0.0568], ["Ga", 0.6654, 0.6666, 0.0567], ["Ga", 0.8323, 0.9992, 0.0567], ["Ga", 0.6652, 0.1658, 0.0568], ["Ga", 0.8326, 0.4999, 0.0569], ["Ga", 0.0003, 0.8335, 0.0565], ["Ga", 0.9999, 0.3333, 0.0568], ["N", 0.0, 0.5, 0.0708], ["N", 0.1667, 0.8333, 0.0708], ["N", 0.0, 0.0, 0.0708], ["N", 0.1667, 0.3333, 0.0708], ["N", 0.3333, 0.6667, 0.0708], ["N", 0.3333, 0.1667, 0.0708], ["N", 0.5, 0.5, 0.0708], ["N", 0.6667, 0.8333, 0.0708], ["N", 0.5, 0.0, 0.0708], ["N", 0.6667, 0.3333, 0.0708], ["N", 0.8333, 0.6667, 0.0708], ["N", 0.8333, 0.1667, 0.0708], ["Ga", 0.0, 0.5, 0.1135], ["Ga", 0.1667, 0.8333, 0.1135], ["Ga", 0.0, 0.0, 0.1135], ["Ga", 0.1667, 0.3333, 0.1135], ["Ga", 0.3333, 0.6667, 0.1135], ["Ga", 0.3333, 0.1667, 0.1135], ["Ga", 0.5, 0.5, 0.1135], ["Ga", 0.6667, 0.8333, 0.1135], ["Ga", 0.5, 0.0, 0.1135], ["Ga", 0.6667, 0.3333, 0.1135], ["Ga", 0.8333, 0.6667, 0.1135], ["Ga", 0.8333, 0.1667, 0.1135], ["N", 0.1667, 0.6667, 0.1275], ["N", 0.3333, 1.0, 0.1275], ["N", 0.1667, 0.1667, 0.1275], ["N", 0.3333, 0.5, 0.1275], ["N", 0.5, 0.8333, 0.1275], ["N", 0.5, 0.3333, 0.1275], ["N", 0.6667, 0.6667, 0.1275], ["N", 0.8333, 1.0, 0.1275], ["N", 0.6667, 0.1667, 0.1275], ["N", 0.8333, 0.5, 0.1275], ["N", 0.0, 0.8333, 0.1275], ["N", 1.0, 0.3333, 0.1275], ["Ga", 0.1667, 0.6667, 0.1703], ["Ga", 0.3333, 1.0, 0.1703], ["Ga", 0.1667, 0.1667, 0.1703], ["Ga", 0.3333, 0.5, 0.1703], ["Ga", 0.5, 0.8333, 0.1703], ["Ga", 0.5, 0.3333, 0.1703], ["Ga", 0.6667, 0.6667, 0.1703], ["Ga", 0.8333, 1.0, 0.1703], ["Ga", 0.6667, 0.1667, 0.1703], ["Ga", 0.8333, 0.5, 0.1703], ["Ga", 0.0, 0.8333, 0.1703], ["Ga", 1.0, 0.3333, 0.1703], ["N", 0.0, 0.5, 0.1843], ["N", 0.1667, 0.8333, 0.1843], ["N", 0.0, 0.0, 0.1843], ["N", 0.1667, 0.3333, 0.1843], ["N", 0.3333, 0.6667, 0.1843], ["N", 0.3333, 0.1667, 0.1843], ["N", 0.5, 0.5, 0.1843], ["N", 0.6667, 0.8333, 0.1843], ["N", 0.5, 0.0, 0.1843], ["N", 0.6667, 0.3333, 0.1843], ["N", 0.8333, 0.6667, 0.1843], ["N", 0.8333, 0.1667, 0.1843], ["Ga", 0.0, 0.5, 0.2271], ["Ga", 0.1667, 0.8333, 0.2271], ["Ga", 0.0, 0.0, 0.2271], ["Ga", 0.1667, 0.3333, 0.2271], ["Ga", 0.3333, 0.6667, 0.2271], ["Ga", 0.3333, 0.1667, 0.2271], ["Ga", 0.5, 0.5, 0.2271], ["Ga", 0.6667, 0.8333, 0.2271], ["Ga", 0.5, 0.0, 0.2271], ["Ga", 0.6667, 0.3333, 0.2271], ["Ga", 0.8333, 0.6667, 0.2271], ["Ga", 0.8333, 0.1667, 0.2271], ["N", 0.1667, 0.6667, 0.2411], ["N", 0.3333, 1.0, 0.2411], ["N", 0.1667, 0.1667, 0.2411], ["N", 0.3333, 0.5, 0.2411], ["N", 0.5, 0.8333, 0.2411], ["N", 0.5, 0.3333, 0.2411], ["N", 0.6667, 0.6667, 0.2411], ["N", 0.8333, 1.0, 0.2411], ["N", 0.6667, 0.1667, 0.2411], ["N", 0.8333, 0.5, 0.2411], ["N", 0.0, 0.8333, 0.2411], ["N", 1.0, 0.3333, 0.2411], ["H", 0.3333, 1.0, 0.2633], ["H", 0.1667, 0.1667, 0.2633], ["H", 0.3333, 0.5, 0.2633], ["H", 0.5, 0.8333, 0.2633], ["H", 0.6667, 0.6667, 0.2633], ["H", 0.6667, 0.1667, 0.2633], ["H", 0.8333, 0.5, 0.2633], ["H", 0.0, 0.8333, 0.2633], ["H", 1.0, 0.3333, 0.2633], ["N", 0.3345, 0.1744, 0.9563], ["O", 0.6411, 0.3039, 0.8152], ["O", 0.8247, 0.6694, 0.9598], ["O", 0.4825, 0.9884, 0.958], ["Sc", 0.4676, 0.9762, 0.8698], ["Be", 0.7083, 0.7881, 0.8853], ["Be", 0.4788, 0.3284, 0.9549], ["Sc", 0.5361, 0.5242, 0.7321], ["O", 0.2433, 0.5395, 0.8569], ["N", 0.0658, 0.6057, 0.8163], ["N", 0.8635, 0.5333, 0.7604], ["Sc", 0.6795, 0.731, 0.8265], ["Sc", 0.4764, 0.8312, 0.6853], ["O", 0.7138, 0.5476, 0.7087], ["O", 0.0026, 0.1928, 0.9122], ["Sc", 0.6804, 0.3278, 0.8823], ["Sc", 0.7728, 0.1287, 0.7894], ["Be", 0.8045, 0.3754, 0.7682], ["O", 0.8013, 0.3285, 0.9156], ["N", 0.3668, 0.8024, 0.838], ["Sc", 0.9861, 0.3359, 0.9391], ["N", 0.8977, 0.9996, 0.6969], ["O", 0.3289, 0.4566, 0.7522], ["N", 0.6577, 0.8596, 0.8584], ["O", 0.5557, 0.6972, 0.9039], ["Sc", 0.9995, 0.3403, 0.6792], ["O", 0.6835, 0.8555, 0.6584], ["O", 0.0001, 0.0065, 0.9593], ["N", 0.9531, 0.2595, 0.8494], ["Sc", 0.8194, 0.0006, 0.9377], ["Be", 0.4654, 0.8788, 0.8087], ["O", 0.1862, 0.0132, 0.7178], ["N", 0.529, 0.7002, 0.715], ["O", 0.4759, 0.5684, 0.8347], ["O", 0.4171, 0.1016, 0.8461], ["O", 0.1533, 0.5656, 0.7649], ["Sc", 0.4983, 0.3228, 0.674], ["O", 0.0421, 0.9848, 0.6516], ["O", 0.489, 0.4782, 0.6522], ["Sc", 0.3255, 0.0041, 0.9313], ["O", 0.8261, 0.3202, 0.7008], ["Sc", 0.4277, 0.4478, 0.7914], ["Be", 0.3288, 0.9966, 0.6561], ["N", 0.2508, 0.2926, 0.8621], ["N", 0.3675, 0.3389, 0.7062], ["O", 0.6595, 0.2397, 0.7627], ["Sc", 0.0967, 0.3398, 0.7707], ["Sc", 0.4955, 0.8206, 0.933], ["O", 0.7864, 0.7023, 0.8668], ["O", 0.9571, 0.9978, 0.8392], ["N", 0.4699, 0.4748, 0.9582], ["O", 0.1756, 0.3493, 0.9591], ["O", 0.4687, 0.9904, 0.6523], ["Sc", 0.6813, 0.1621, 0.7257], ["O", 0.3162, 0.8018, 0.7171], ["Sc", 0.8513, 0.5213, 0.675], ["Sc", 0.7882, 0.0727, 0.8696], ["Be", 0.5761, 0.2792, 0.7847], ["O", 0.3464, 0.1466, 0.6527], ["N", 0.8314, 0.4957, 0.8613], ["O", 0.7509, 0.891, 0.7975], ["O", 0.1589, 0.8325, 0.9566], ["O", 0.5764, 0.0348, 0.8087], ["Sc", 0.7603, 0.7864, 0.6961], ["O", 0.8873, 0.7039, 0.6535], ["Sc", 0.9247, 0.0367, 0.7421], ["O", 0.4369, 0.7691, 0.7815], ["Sc", 0.4474, 0.6962, 0.8661], ["Be", 0.0511, 0.7527, 0.8107], ["Be", 0.0074, 0.5348, 0.7797], ["O", 0.999, 0.4897, 0.6544], ["Be", 0.245, 0.3648, 0.7235], ["O", 0.3668, 0.6719, 0.655], ["N", 0.6067, 0.6151, 0.7745], ["N", 0.9144, 0.345, 0.7852], ["Be", 0.8207, 0.5962, 0.888], ["Sc", 0.9921, 0.8933, 0.87], ["N", 0.6615, 0.8242, 0.9576], ["Sc", 0.3389, 0.4935, 0.6738], ["Sc", 0.3118, 0.6353, 0.7367], ["N", 0.1591, 0.0115, 0.9051], ["N", 0.2297, 0.4047, 0.8073], ["O", 0.9807, 0.6712, 0.7095], ["Sc", 0.6362, 0.639, 0.937], ["O", 0.7397, 0.0376, 0.7499], ["O", 0.8468, 0.8707, 0.907], ["N", 0.3347, 0.8187, 0.9023], ["Sc", 0.8964, 0.401, 0.8297], ["Be", 0.8491, 0.5693, 0.7276], ["O", 0.9934, 0.5095, 0.9604], ["O", 0.6333, 0.3344, 0.9605], ["Sc", 0.1751, 0.6638, 0.9319], ["Be", 0.3284, 0.4945, 0.9553], ["Sc", 0.0891, 0.2094, 0.8276], ["O", 0.8491, 0.6936, 0.8151], ["O", 0.6704, 0.0152, 0.9111], ["Be", 0.8294, 0.6174, 0.8436], ["O", 0.2046, 0.4747, 0.7061], ["Be", 0.0358, 0.8427, 0.6559], ["Be", 0.9024, 0.9898, 0.8068], ["O", 0.4531, 0.2928, 0.7705], ["O", 0.6645, 0.155, 0.8599], ["Sc", 0.6677, 0.1726, 0.6657], ["N", 0.3277, 0.6451, 0.956], ["Sc", 0.1569, 0.1634, 0.9356], ["N", 0.8447, 0.1661, 0.6549], ["N", 0.8201, 0.1685, 0.9602], ["Sc", 0.2575, 0.6164, 0.8069], ["O", 0.961, 0.6744, 0.9093], ["O", 0.1019, 0.4896, 0.909], ["O", 0.1624, 0.3217, 0.6559], ["Sc", 0.1688, 0.7026, 0.858], ["Sc", 0.6544, 0.1591, 0.9385], ["Sc", 0.1397, 0.8142, 0.7331], ["O", 0.0923, 0.8267, 0.8447], ["Be", 0.3073, 0.4442, 0.8416], ["Sc", 0.8202, 0.4981, 0.9392], ["O", 0.4801, 0.1505, 0.9033], ["Sc", 0.8382, 0.6954, 0.7725], ["Sc", 0.1074, 0.1082, 0.6877], ["O", 0.095, 0.2295, 0.7286], ["Sc", 0.9926, 0.8361, 0.9346], ["Sc", 0.3181, 0.1562, 0.8742], ["Sc", 0.1088, 0.356, 0.8802], ["N", 0.982, 0.1284, 0.7869], ["Sc", 0.3725, 0.1844, 0.7313], ["Be", 0.786, 0.0169, 0.6743], ["O", 0.688, 0.5026, 0.9091], ["O", 0.6479, 0.0177, 0.6944], ["O", 0.1839, 0.8592, 0.6518], ["O", 0.8171, 0.8221, 0.741], ["O", 0.5214, 0.1864, 0.7055], ["N", 0.6812, 0.3595, 0.6535], ["Be", 0.5693, 0.1537, 0.8287], ["O", 0.0691, 0.8098, 0.7759], ["Sc", 0.6234, 0.8052, 0.7608]]}, "definitions": "The barrier for holes is the channel's valence edge less the insulator's, and that for electrons is the insulator's conduction edge less the channel's. By our own rule, the glass's valence edge passes over one filled level for every 20 anions, which in oxides usually puts it 0.2 to 0.7 eV under the highest, and with nitrogen can put it further. Its conduction edge passes over up to as many empty levels that are spread over fewer than ten atoms.", "run_times": ["r²SCAN and HSE06 on the channel's crystal (4 atoms): 11 s on 16 vCPUs (Intel Xeon).", "melt, quench and vibrations of the glass with PET-MAD, 6 runs (124 atoms): 1,016 to 3,190 s each on 4 vCPUs (AMD EPYC, Intel Xeon).", "r²SCAN relaxation of the glass in the DFT code, 6 runs (124 atoms): 239 to 608 s each on 16 vCPUs (Intel Xeon).", "levels of the glass in the DFT code, once with HSE06 and twice with dielectric-dependent PBE0, 6 runs (124 atoms): 340 to 691 s each on 16 vCPUs (Intel Xeon).", "melt and quench of the insulator on the channel with PET-MAD, 10 runs (304 atoms): 1,452 to 1,900 s each on 16 vCPUs (AMD EPYC).", "r²SCAN relaxation of the stack in the DFT code, 10 runs (394 atoms): 352 to 1,134 s each on 16 vCPUs (Intel Xeon)."]}